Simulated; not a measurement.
{"what": "Modifying a surface, as before an etch: O replaced by 2 Br, on bare tetragonal SrTiO₃(001), TiO₂-ended", "coverage": "6 exchanges in the cell, which is 5.0 per nm², or 3/2 for each (1×1) cell of the unreconstructed face (a tetragonal cell, with twice the cubic one's area)", "series": "The coverage changes, through 1, 3 and 6 in the cell.", "method": "Plane-wave PAW DFT in our DFT code, with a smooth cutoff centred on 570 eV, a Γ-centred 2×2 mesh, a dipole correction, and Gaussian smearing of 0.02 eV, extrapolated to zero. Slabs and gases were relaxed in r²SCAN+rVV10. RPBE, rev-vdW-DF2 and HSE06 are single points on the r²SCAN+rVV10 structures and lattice, and of those only rev-vdW-DF2 has dispersion. The cell keeps the untreated lattice, so a modified layer can be strained. Energies have no zero-point, thermal or spin–orbit terms, and none is a barrier. Each slab's energy had a search for lower electronic states, spin-polarised ones included (a lighter one in HSE06). Each gas is the lowest of a few shapes, in each functional's own lowest spin, which needn't be the measured ground state.", "starting_surface": "Sr₁₆Ti₂₄O₆₄, over 121.1 Å². The slab was cut from the bulk crystal, with 5 planes, of which the lowest 2 are held. Its back is bare and relaxed. This slab is the plain cut of the crystal's low-temperature form, and leaves out any reconstruction of the real face.", "search": "Basin hopping with short anneals, on the learned potentials PET-MAD-XS and PET-MAD-S (1.6), which have no spin, tried 13,591 structures, with the added atoms on the surface, in its bonds and beneath it. From the lowest, 200 more were tried on another learned potential. The lowest structures with other added elements were also tried here, first on a learned potential. The structure shown was missed by this coverage's own search, and made from the lowest with another element in the added one's place. The surface's own atoms could move, but none was added or lost beyond the exchange, which fixes only the net composition. A structure didn't count if a molecule had come off, if two like added atoms had bonded, if one lay among the held atoms, or if it stood over 6 Å above the starting top. DFT calculated 21 of them and relaxed 16, with PET-MAD-S choosing the optimiser's steps. The lowest in this cell needn't be the real surface's form, nor one that it can reach.", "known_errors": "This surface's values haven't been checked against measurements. On elemental metals, r²SCAN+rVV10 overbound 14 measured adatoms by a mean 12% of their bonds (0.41 eV), and RPBE erred by 5%. Against nine measured enthalpies of reactions among main-group gases, the bare electronic energies were off by a mean 2% (0.16 eV) in r²SCAN+rVV10, 8% in RPBE, 5% in rev-vdW-DF2 and 2% in HSE06. Against four of tungsten's fluorides, which also lack spin–orbit coupling, r²SCAN+rVV10 overbound by a mean 7% (0.9 eV). Removal energies haven't been checked against measurements, and aren't etch rates. They can jump by several eV between coverages, with how well the hole heals. Of about 1,600 whose remaining atoms another calculation also reached, a fifth were over 10% lower with the rest in its lowest known form. RPBE's removal energies can be far below the others'. In one test each on Si, TiN and HfO₂, relaxing the slabs in RPBE at its own volume raised them by 1, 5 and 19% (up to 0.65 eV), which closed under a fifth of that difference. A second search, twice as hard and from another seed, ended over 0.05 eV a cell above or below the first in 3 of 78 plain overlayers, and in 33 of 76 rebuilt layers. Those 33 differed by a median 3% of the mean reaction energy (0.04 eV), and four by over 10%. On the same structures and one k-point, VASP differed from our DFT code by a mean 0.7% in both 173 reaction energies (0.01 eV) and 100 removal energies (0.03 eV). Lower structures can still have been missed. A rebuilt layer's shift of levels depends on the structure that its search ended in, which all the methods share. In 76 such layers a second search moved it by a mean 22% (0.24 eV) in r²SCAN+rVV10, and by up to 2 eV, with a change of sign. It moved 78 plain overlayers' shifts by a mean 4%, and seven of those by 0.05 to 0.5 eV.", "lowest_structure_in_r²SCAN+rVV10": "Back bonds broken in the cell, besides those of the atoms that were exchanged: 8. Added atoms that lie beneath a neighbour: 3. Atoms other than H, N, O, S and halogens that lie over 1.2 Å from the starting places that they best match: 2 Sr (up to 4.4 Å; 2 lifted by over 1.5 Å, and at most 4.3) and 2 Ti (up to 3.3 Å; 2 lifted by over 1.5 Å, and at most 1.7). New bonds among the surface's own atoms: 2 Ti–O.", "reaction_energies_eV (negative is downhill)": [{"reaction": "O(surface) + 2 HBr(g) → 2 Br(surface) + H₂O(g)", "mean_from_the_starting_surface": {"r²SCAN+rVV10": -1.48, "RPBE": -0.84, "rev-vdW-DF2": -1.28, "HSE06": -1.27}, "methods_on_its_sign": "they agree", "mean_from_3_to_6_in_the_cell": {"r²SCAN+rVV10": -0.94, "RPBE": -0.29, "rev-vdW-DF2": -0.76, "HSE06": -0.73}}, {"reaction": "O(surface) + Br₂(g) → 2 Br(surface) + 1/2 O₂(g)", "mean_from_the_starting_surface": {"r²SCAN+rVV10": -0.04, "RPBE": 0.57, "rev-vdW-DF2": 0.26, "HSE06": 0.26}, "methods_on_its_sign": "they disagree"}], "taking_off_an_atom": {"about": "The energy to take one atom of the surface into the gas, alone or with ligands from within 5 Å. PET-MAD-S ranked up to 12 unlike atoms that have enough within that reach, mostly with only their own and the nearest others, and DFT relaxed what the easiest of those left behind. That had no further search, so each value is an upper bound on its reaction's energy in this cell. A lone atom was taken from a modified site. Bonds and moves are net changes, since a like atom can drop into the hole. Only these products were tried.", "from_this_surface": [{"leaves_as": "SrBr₂(g)", "its_unpaired_electrons_in_r²SCAN+rVV10": 0, "energy_eV": {"r²SCAN+rVV10": 2.78, "RPBE": 0.3, "rev-vdW-DF2": 2.43, "HSE06": 1.54}, "methods_on_the_sign": "they agree", "bonds_cut": {"Sr–O": 2, "Sr–Br": 3, "Ti–Br": 2}, "its_ligands": "It had 2 of its 2 ligands already.", "atoms_tried": 2, "largest_move_of_the_rest_Å": 1.53}, {"leaves_as": "TiBr₄(g)", "its_unpaired_electrons_in_r²SCAN+rVV10": 0, "energy_eV": {"r²SCAN+rVV10": 2.76, "RPBE": -0.56, "rev-vdW-DF2": 2.25, "HSE06": 1.14}, "methods_on_the_sign": "they disagree, though the two with dispersion agree", "bonds_cut": {"Ti–O": 5, "Sr–Br": 2, "Ti–Br": 6}, "net_bonds_gained_by_the_rest": {"Sr–O": 2, "Ti–O": 2, "Ti–Br": 1}, "its_ligands": "It had 1 of its 4 ligands, and took 3 from other atoms.", "atoms_tried": 8, "largest_move_of_the_rest_Å": 2.65}]}, "the_modified_layer": {"about": "All in r²SCAN+rVV10, as means over each group. For the surface's own atoms, two numbers are the values before and after the modification. Bonds are judged by distance. A back bond joins two of the starting surface's atoms, other than H and terminal groups, and counts as broken once it's 25% longer or another atom has gone into it. ICOHP (more negative for a stronger covalent bond, and not a bond energy) and the bond order ICOBI come from our DFT code's own, still provisional projection, and compare only between bonds of the same elements. Bader's charges are left out where their basins are in doubt. Löwdin's depend on the projection, and show only trends.", "added_atoms": [{"atoms": "4 Br, bonded to 2 Sr and 1 Ti", "height_over_those_Å": 1.41, "Bader_charge_e": -0.68, "Löwdin_charge_e": -0.49, "Br–Ti": {"length_Å": 2.631, "range_Å": [2.57, 2.68], "ICOHP_eV": -2.45, "ICOBI": 0.48}, "Br–Sr": {"length_Å": 3.031, "range_Å": [2.94, 3.25], "ICOHP_eV": -0.92, "ICOBI": 0.12}}, {"atoms": "3 Br, bonded to 1 Sr and 1 Ti, with at least one of those over 0.6 Å above it", "height_over_those_Å": -0.36, "Bader_charge_e": -0.66, "Löwdin_charge_e": -0.46, "Br–Sr": {"length_Å": 3.029, "range_Å": [2.98, 3.11], "ICOHP_eV": -0.91, "ICOBI": 0.14}, "Br–Ti": {"length_Å": 2.561, "range_Å": [2.46, 2.65], "ICOHP_eV": -2.86, "ICOBI": 0.58}}, {"atoms": "2 Br, bonded to 2 Ti", "height_over_those_Å": 1.7, "Bader_charge_e": -0.56, "Löwdin_charge_e": -0.29, "Br–Ti": {"length_Å": 2.671, "range_Å": [2.5, 2.85], "ICOHP_eV": -2.39, "ICOBI": 0.49}}, {"atoms": "2 Br, bonded to 1 Sr and 1 Ti", "height_over_those_Å": 1.17, "Bader_charge_e": -0.65, "Löwdin_charge_e": -0.45, "Br–Sr": {"length_Å": 3.088, "ICOHP_eV": -0.86, "ICOBI": 0.13}, "Br–Ti": {"length_Å": 2.594, "range_Å": [2.52, 2.67], "ICOHP_eV": -2.71, "ICOBI": 0.56}}, {"atoms": "1 Br, bonded to 1 Sr and 2 Ti", "height_over_those_Å": 1.64, "Bader_charge_e": -0.65, "Löwdin_charge_e": -0.45, "Br–Sr": {"length_Å": 3.176, "ICOHP_eV": -0.67, "ICOBI": 0.11}, "Br–Ti": {"length_Å": 2.841, "range_Å": [2.67, 3.01], "ICOHP_eV": -1.59, "ICOBI": 0.31}}], "lowest_and_highest_added_atom_over_the_starting_top_Å": [-1.45, 3.73], "mean_distance_to_the_nearest_like_added_atom_Å": {"Br": 3.42}, "the_surface's_atoms": [{"atoms": "4 Sr, bonded to 1 Br of the added atoms", "rise_Å": -0.21, "Bader_charge_e": [1.62, 1.61], "change_of_Löwdin_charge_e": -0.02, "back_bonds_an_atom": {"before": 8.0, "kept": 6.0, "broken": 0.5, "lost_in_the_exchange": 1.5, "new": {"O": 2.8}}, "kept_back_bonds": {"to": "O", "length_Å": [2.694, 2.753], "ICOHP_eV": [-0.58, -0.5], "ICOBI": [0.065, 0.057]}}, {"atoms": "2 lifted Sr, bonded to 5 Br of the added atoms", "rise_Å": 4.3, "Bader_charge_e": [1.62, 1.62], "change_of_Löwdin_charge_e": -0.06, "back_bonds_an_atom": {"before": 8.0, "kept": 2.0, "broken": 3.0, "lost_in_the_exchange": 3.0}, "kept_back_bonds": {"to": "O", "length_Å": [2.656, 2.58], "ICOHP_eV": [-0.65, -0.66], "ICOBI": [0.075, 0.075]}}, {"atoms": "5 Ti, bonded to 1 Br of the added atoms", "rise_Å": 0.04, "Bader_charge_e": [2.31, 2.3], "change_of_Löwdin_charge_e": -0.04, "back_bonds_an_atom": {"before": 5.4, "kept": 5.0, "lost_in_the_exchange": 0.4}, "kept_back_bonds": {"to": "O", "length_Å": [1.94, 1.934], "ICOHP_eV": [-4.74, -4.61], "ICOBI": [0.733, 0.681]}}, {"atoms": "2 Ti, bonded to 2 Br of the added atoms", "rise_Å": 0.09, "Bader_charge_e": [2.29, 2.16], "change_of_Löwdin_charge_e": -0.14, "back_bonds_an_atom": {"before": 5.0, "kept": 3.0, "lost_in_the_exchange": 2.0}, "kept_back_bonds": {"to": "O", "length_Å": [1.921, 1.838], "ICOHP_eV": [-4.88, -5.84], "ICOBI": [0.783, 0.956]}}, {"atoms": "2 lifted Ti, bonded to 3 Br of the added atoms", "rise_Å": 1.66, "Bader_charge_e": [2.29, 2.17], "change_of_Löwdin_charge_e": -0.12, "back_bonds_an_atom": {"before": 5.0, "kept": 2.0, "lost_in_the_exchange": 3.0, "new": {"O": 1.0}}, "kept_back_bonds": {"to": "O", "length_Å": [1.944, 1.804], "ICOHP_eV": [-4.74, -6.27], "ICOBI": [0.759, 1.081]}}], "broken_back_bonds_in_the_cell": 8}, "levels_eV": {"about": "The edges are the highest filled and lowest empty levels on the mesh, from the vacuum over the top face. The whole slab's are often states of its untreated back, so the upper half's take only levels with a third or more of their weight above about the starting slab's middle, and can jump by 1 eV or more as a level crosses that share. They are a thin slab's, which may be surface states, and aren't the bulk's ionisation energy or electron affinity.", "edges": {"r²SCAN+rVV10": {"before": {"whole_slab": [-5.5, -3.78], "upper_half": [-5.5, -3.78]}, "after": {"whole_slab": [-6.55, -4.91], "upper_half": [-6.7, -4.91]}}, "HSE06": {"before": {"whole_slab": [-6.16, -3.3], "upper_half": [-6.16, -3.3]}, "after": {"whole_slab": [-7.15, -4.48], "upper_half": [-7.15, -4.48]}}}, "rise_of_the_vacuum_level_over_the_held_atoms'_potential": {"r²SCAN+rVV10": 1.05, "RPBE": 1.06, "rev-vdW-DF2": 0.88, "HSE06": 1.11}}, "other_structures": {"others_that_r²SCAN+rVV10_relaxed_to_within_0.01_to_0.2_eV_a_cell": 0, "some_with_other_sites_or_bonds (which needn't be the next lowest)": [{"r²SCAN+rVV10_energy_above_this_one_eV_a_cell": 0.52, "added_atoms": "6 Br bonded to 1 Ti; 3 Br bonded to 1 Sr and 1 Ti; 1 Br bonded to 2 Ti; 1 Br bonded to 2 Ti, with at least one of those over 0.6 Å above it; 1 Br bonded to 4 Sr and 1 Ti. Broken bonds of the surface's own: 8. New ones: 1."}]}, "structure": {"about": "Relaxed in r²SCAN+rVV10, in Cartesian Å, and without its 40 deepest atoms.", "cell": [[11.005, 0.0, 0.0], [0.0, 11.005, 0.0], [0.0, 0.0, 27.0]], "added": ["Br 0.10 9.79 13.52", "Br 5.52 9.81 13.50", "Br 7.99 7.52 12.87", "Br 2.50 7.46 12.77", "Br 2.69 2.63 12.32", "Br 5.30 5.65 12.28", "Br 10.73 5.61 12.24", "Br 10.02 1.86 11.32", "Br 6.56 1.75 11.24", "Br 2.96 0.61 9.42", "Br 10.59 11.00 8.43", "Br 6.11 10.96 8.33"], "others": ["Sr 8.45 10.52 12.29", "Sr 2.93 10.56 12.22", "Ti 0.38 8.24 11.36", "Ti 5.91 8.26 11.35", "O 7.12 9.35 10.66", "O 1.58 9.32 10.64", "O 9.83 8.89 10.62", "O 4.36 8.85 10.56", "O 1.02 7.07 9.92", "O 6.54 7.10 9.90", "Ti 2.77 3.03 9.84", "Ti 2.82 7.97 9.82", "Ti 5.43 5.41 9.79", "Ti 8.33 8.04 9.77", "Ti 10.90 5.41 9.75", "O 1.40 4.18 9.74", "O 4.34 3.84 9.73", "Ti 8.23 2.99 9.73", "O 7.03 4.33 9.69", "O 3.83 6.46 9.64", "O 9.37 6.57 9.57", "O 9.70 4.03 9.43", "O 2.72 8.24 8.00", "O 8.11 2.57 7.96", "O 8.21 8.30 7.96", "O 5.53 5.51 7.86", "O 0.16 5.56 7.83", "O 2.70 2.95 7.82", "Sr 5.46 8.15 7.76", "Sr 0.01 8.15 7.75", "Sr 5.45 2.77 7.73", "Sr 0.06 2.81 7.71", "Sr 8.22 5.48 7.67", "Sr 2.73 5.48 7.63", "O 9.61 4.15 6.01", "Ti 2.73 2.63 5.96", "O 9.64 6.90 5.94", "O 4.12 6.93 5.94", "Ti 8.23 2.57 5.92", "Ti 2.73 8.28 5.92", "O 6.86 4.11 5.92", "Ti 8.22 8.33 5.92", "O 6.90 6.88 5.91", "O 4.20 1.42 5.91", "O 4.15 9.64 5.90", "O 1.32 9.62 5.89", "Ti 10.97 5.45 5.89", "Ti 5.51 5.44 5.88", "O 1.41 6.92 5.88", "O 4.13 4.17 5.88", "O 1.34 1.39 5.87", "Ti 10.99 10.94 5.85", "Ti 5.47 10.95 5.85", "O 1.35 4.13 5.82", "O 9.68 1.44 5.81", "O 9.65 9.61 5.81", "O 6.82 9.56 5.76", "O 6.86 1.39 5.74"]}, "run_times": ["r²SCAN+rVV10 relaxation of the starting surface in our DFT code, with other functionals' single points (104 atoms): 1,175 s on 16 vCPUs (Intel Xeon).", "r²SCAN+rVV10 relaxations of a gas in our DFT code, with other functionals' single points, 6 runs (2 to 5 atoms): 143 to 800 s each on 8 vCPUs (AMD EPYC, AMD EPYC 9755).", "relaxations with the treatment undone, on the learned potential PET-MAD-S (1.6): 144 s on 16 vCPUs (Intel Xeon 6975P-C).", "HSE06 single points in our DFT code, from r²SCAN+rVV10's states, 2 runs (104 to 110 atoms): 51 to 119 s each on one H100.", "basin hopping on the learned potentials PET-MAD-XS and PET-MAD-S (1.6), 2 runs (110 atoms): 2,204 to 2,693 s each on 16 vCPUs (AMD EPYC).", "random changes to structures, with no calculation: 10 s on 4 vCPUs (AMD EPYC).", "relaxations with a learned potential, and not DFT, 3 runs (110 atoms): 2 to 15 s each on one shared H100.", "r²SCAN+rVV10 relaxations of a coverage's candidates in our DFT code, with other functionals' single points, 2 runs (110 atoms): 1,015 to 2,136 s each on 16 vCPUs (AMD EPYC, AMD EPYC 9755).", "r²SCAN+rVV10 relaxations of the surfaces that products leave behind, in our DFT code, with other functionals' single points (105 atoms): 2,089 s on 16 vCPUs (AMD EPYC 9755)."]}